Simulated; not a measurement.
{"formula": "Sc4RhAgGa2", "space_group": "R-3m", "property": "orbital make-up of the electronic states", "method": {"name": "r²SCAN, with Löwdin's projections of the states", "program": "our DFT code", "known_error": "In our tests on 61 crystals, our DFT code and VASP agreed within 0.05 eV on a centre and 1 point on a share nine times in ten, but another choice of orbitals often changes a share by 10 to 60% of itself, and typically moves a centre by 0.1 eV, or by 0.3 for an early metal's d and 0.7 for a metal's p."}, "notes": ["Our DFT code projects the states on free atoms' orbitals, made orthogonal by Löwdin's method, and our own script averages over energy, so counts and shares are approximate.", "A shell's centre is the mean energy of the middle 80% of its filled states, over all its element's atoms, and its marks are the means around their 10% and 90% points. Its count includes its share of the bonds, so a formally empty shell has one too.", "Energies are from the Fermi level, and states are counted down to −12 eV, or −17 for Sc 3d, Ga 4s and Ga 4p. A shell may have gaps between its marks, so its centre is a mean and needn't be a level. Weight in a distant band can pull a mark far out, and the centre too.", "Densities of states are of both spins, and are converged to about 5%, except beside narrow peaks and in dips. Those at the Fermi level are averaged over about 0.1 eV, so beside a steep edge they take in its tail.", "The rest of the states lies in shells that aren't named, such as most elements' outer s, or in no orbital, as between the atoms. Most metals' empty p shells aren't projected on, so their neighbours' counts and shares take in part of that weight.", "The d shell of Sc is wide enough to take in part of the neighbours' states, so its weight in the filled states and at the Fermi level can be too high."], "structure": {"cell": {"a": 4.717, "c": 23.06}, "sites": [["Sc", "6c", 0, 0, 0.1202], ["Sc", "6c", 0, 0, 0.3715], ["Rh", "3a", 0, 0, 0], ["Ag", "3b", 0, 0, 0.5], ["Ga", "6c", 0, 0, 0.2468]], "relaxed_in": "r²SCAN", "starting_structure": "a calculated one from the Alexandria database"}, "values": {"filled_shells": {"Sc 3d": {"electrons_per_atom": 1.8, "centre_eV": -2.0, "lower_mark_eV": -5.1, "upper_mark_eV": -0.3}, "Rh 4d": {"electrons_per_atom": 8.4, "centre_eV": -2.73, "lower_mark_eV": -3.4, "upper_mark_eV": -1.6}, "Ag 4d": {"electrons_per_atom": 9.7, "centre_eV": -5.35, "lower_mark_eV": -5.6, "upper_mark_eV": -4.7}, "Ga 4s": {"electrons_per_atom": 1.3, "centre_eV": -6.65, "lower_mark_eV": -7.7, "upper_mark_eV": -3.0}, "Ga 4p": {"electrons_per_atom": 2.8, "centre_eV": -2.31, "lower_mark_eV": -4.6, "upper_mark_eV": -0.6}}, "states_at_the_fermi_level_per_eV_per_atom": 0.55, "mean_states_per_eV_per_atom_in_ranges_from_the_fermi_level": {"−1.5 to 0 eV": 0.56, "−0.3 to 0 eV": 0.57, "0 to 0.3 eV": 0.56, "0 to 1.5 eV": 0.95}, "shares_at_the_fermi_level_percent": {"Sc 3d": 56, "Ga 4p": 19, "Rh 4d": 13, "Ag 4d": 2, "Ga 4s": 1, "the rest": 9}, "states_at_the_fermi_level_per_eV_per_atom_of_its_element": {"Sc 3d": 0.62, "Rh 4d": 0.55, "Ag 4d": 0.098, "Ga 4s": 0.026, "Ga 4p": 0.41}}, "ground_state": {"method": "r²SCAN", "program": "our DFT code", "energy_above_hull_meV_per_atom": 39, "magnetic_order": "none"}, "notes_on_the_results": {"notes": ["Within 1.5 eV of the Fermi level the density of states, per eV and atom and averaged over about 0.1 eV, is highest (1.60) at +1.10 eV. Within 1.5 eV of the Fermi level it is lowest (0.46) at −0.65 eV."]}, "run_times": {"this_property": ["Our DFT code, r²SCAN single point with density of states (8 atoms, 9×9×9 k-mesh, 16×16×16 k-mesh for the density of states): 24 s on 16 vCPUs (AMD EPYC)."]}}